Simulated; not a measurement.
{"formula": "LaScO3", "space_group": "P6_3/mmc", "property": "spin–orbit splittings at the band edges", "method": {"name": "r²SCAN with spin–orbit coupling", "program": "dft", "known_error": "In our tests on 11 semiconductors with no atom heavier than tellurium, r²SCAN's split-off energies were typically 5% under the measured ones (in Carrier and Wei, arXiv:cond-mat/0403409), while its gaps are usually too narrow, and its spin splittings have had only one test against measurement (Sakano et al., arXiv:1205.3005)."}, "notes": ["The bands, and so the gap, were made self-consistent with spin–orbit coupling, with no atom moved.", "The crystal has an inversion, which with time reversal keeps every level twofold, so no band's spins are split.", "Coordinates of k are in the reciprocal axes of the conventional cell.", "The remaining notes are on the crystal's structure and ground state.", "The gap in r²SCAN is typically 20 to 30% too narrow, by our tests."], "structure": {"cell": {"a": 3.759, "c": 12.324}, "sites": [["La", "2a", 0, 0, 0], ["Sc", "2c", "1/3", "2/3", 0.25], ["O", "2b", 0, 0, 0.25], ["O", "4f", "1/3", "2/3", 0.0859]], "relaxed_in": "r²SCAN", "starting_structure": "a calculated one from the Alexandria database"}, "values": {"r²SCAN_gap_without_the_coupling_eV": 3.73, "r²SCAN_gap_with_the_coupling_eV": 3.72, "valence_top_at": "near k = (0.18, 0.17, 0)", "conduction_bottom_at": "K", "valence_spin_splitting_meV": 0, "valence_spin_splitting_coefficient_α_eV_Å": 0, "conduction_spin_splitting_meV": 0, "conduction_spin_splitting_coefficient_α_eV_Å": 0}, "measured": ["Measured on LaScO3 (Pnma): band gap 6.0 eV (onset of optical conductivity)."], "ground_state": {"method": "r²SCAN", "program": "dft", "energy_above_hull_meV_per_atom": 105, "magnetic_order": "none"}, "notes_on_the_results": {"notes": ["Without the coupling, neither edge is a threefold level that lies clear of the other bands, so no split-off energy is given.", "The remaining notes are on the crystal's structure and ground state.", "The crystal lies 105 meV per atom above another structure of this formula, a measured one (COD 1532823) in space group Pnma."]}, "run_times": {"this_property": ["r²SCAN+SOC single point with band energies (10 atoms, 72 k-points, with a search for the band edges over many further k-points): 11 s on 16 vCPUs (AMD EPYC)."]}}